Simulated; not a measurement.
{"step": "CH3CH2I* → CH3CHI* + H*", "face": "Cu(111)", "about": "Part of a network of reactions for the thermal atomic layer deposition of Cu on itself. The slab was cut from the crystal at rev-vdW-DF2's lattice (a = 3.608 Å), and is 6.2 Å thick, with its lowest 50% of atoms held. In rev-vdW-DF2's tests of this slab with Cl, CO and an adatom, a finer k-mesh than the energies' moved an energy of adsorption by up to 0.02 eV (1.4%), a wider cell (where the site was the same) by 0.03 eV (2.2%), and more held layers by 0.04 eV (3.0%), where the percentages are of those energies' mean size.", "method": "Plane-wave PAW DFT in our DFT code. rev-vdW-DF2 made the structures and vibrations, from starts that learned potentials proposed, and r²SCAN+rVV10, optB88-vdW and RPBE are single points on those structures. optB88-vdW is close kin to rev-vdW-DF2, so their agreement shows little, and RPBE has no dispersion, so it binds large fragments too weakly. A star marks what is adsorbed. Each fragment is alone in its cell on a clean face, where a film that grows is crowded and rough. Energies are electronic, with no zero-point energy unless they say so. The slab is Cu64, with its lowest 32 atoms held, in a cell of 0.90 nm² by 22.5 Å, with a dipole correction. Its k-mesh is 2×2 shifted for structures and 4×4 shifted for energies, which are extrapolated from a Gaussian smearing of 0.2 eV. Each energy had a search for lower electronic states. rev-vdW-DF2's also tested for a magnet, and the other methods have spin only where it found one. Wavenumbers are with the slab held still, so by the reduced mass the stretch of a bond to one of its atoms is too low, by up to about half where that atom is much the lighter. Reactants and products are each at their lowest found, and apart, from runs that aren't among those timed here. Free molecules and solids were relaxed in rev-vdW-DF2 too, in cells and meshes of their own, and each method has one cutoff for them and the slab. Atoms count as bonded within 1.22 times the sum of their covalent radii plus 0.1 Å, and hollows of different stacking aren't told apart.", "search": "The learned potential PET-MAD began 18 scans and 40 guesses with the bonds half made, and refined the lowest. Another learned potential climbed from 32 copies of the lowest tops. DFT tried 4 of the lowest paths, and a lower one may exist. Moves between sites and conformers are taken to be faster than the step. One calculator jumped between all these structures, which is the likely cause of any warning on its trajectory's energy.", "known_errors": ["Against 15 barriers of small molecules on Ru, Rh, Ir and NiAl, derived from measurements (three are those of functionals that match molecular beams, one of them RPBE), the mean absolute error was 0.41 eV (46% of the mean size) in rev-vdW-DF2, 0.50 (55%) in r²SCAN+rVV10, 0.35 (39%) in optB88-vdW and 0.16 (18%) in RPBE. On average rev-vdW-DF2 put the 7 from the gas 0.56 eV (77%) too low, the 5 splittings on the surface 0.29 eV (31%) too low and the 3 recombinations 0.28 eV (22%) too high. In rev-vdW-DF2, 29 differences between them of over 0.2 eV (0.87 on average) were 58% off, and 86% had the right sign. So rev-vdW-DF2 missed our pass mark (0.2 eV and 25%, with differences under 50% off and 85% right in sign). RPBE met it. Trends between faces are barely tested. No measured case had a halogen, a precursor or a large ligand, or was on Mo or a silicide.", "A random 162 steps were searched again on PET-MAD alone, about three times as hard and from another seed. In rev-vdW-DF2 its top was over 0.1 eV lower (about 14% of a typical barrier) in 24, and that much higher in 11. Only 10 of the lower ones were converged saddles that lead to the products, and those were at most 0.5 eV lower.", "As a test of the program alone, VASP made r²SCAN+rVV10 single points on the same structures for 1099 steps of smaller fragments without spin. Its barriers differed from our DFT code's by a mean 0.004 eV (0.6% of their mean size), and by at most 0.03."], "outcome": "The top is a saddle that was converged on DFT's forces, with a negative curvature along its mode. DFT relaxations from its two sides gave the structures before and after it. Those could stop at 0.05 eV/Å, so either may be a shelf and no true minimum.", "top_above_the_reactants_eV": {"rev-vdW-DF2": 1.5, "r²SCAN+rVV10": 1.41, "optB88-vdW": 1.59, "RPBE": 1.81, "range": "0.40 eV, 25% of their mean size (0.18 eV without RPBE)"}, "top_above_the_free_molecule_eV": {"rev-vdW-DF2": 0.83, "r²SCAN+rVV10": 0.53, "optB88-vdW": 0.87, "RPBE": 1.96, "range": "1.43 eV, 137% of their mean size (0.34 eV without RPBE)", "signs": "agree"}, "reaction_energy_eV": {"rev-vdW-DF2": 0.69, "r²SCAN+rVV10": 0.49, "optB88-vdW": 0.74, "RPBE": 0.98, "range": "0.49 eV, 68% of their mean size (0.25 eV without RPBE)", "signs": "agree"}, "rates": {"about": "By transition-state theory, at kT/h over the highest in free energy of the top and the two sides, with no tunnelling, diffusion or count of equivalent paths. Where two fragments meet, a constant is per site, and is to be multiplied by both coverages. The adsorbate's atoms vibrate harmonically on a rigid slab, with imaginary modes and those under 50 cm⁻¹ raised to that, which understates the entropy of what is loosely bound.", "°C": [200, 300, 400], "forward": {"rev-vdW-DF2_zero_point_change_to_the_top_eV": -0.2, "rev-vdW-DF2_prefactor_over_the_top_at_300_°C_per_s": "1.7e+12", "log10_rate_constant_per_s": {"rev-vdW-DF2": [-1.7, 0.8, 2.5], "r²SCAN+rVV10": [-0.8, 1.5, 3.2], "optB88-vdW": [-2.7, 0.0, 1.8], "RPBE": [-5.0, -2.0, 0.2], "range": [4.2, 3.5, 3.0], "range_without_RPBE": [1.9, 1.5, 1.4]}}, "backward": {"rev-vdW-DF2_zero_point_change_to_the_top_eV": -0.05, "rev-vdW-DF2_prefactor_over_the_top_at_300_°C_per_s": "1.0e+13", "log10_rate_constant_per_s": {"rev-vdW-DF2": [4.8, 6.3, 7.3], "r²SCAN+rVV10": [3.6, 5.3, 6.5], "optB88-vdW": [4.3, 5.9, 7.0], "RPBE": [4.6, 6.1, 7.2], "range": [1.2, 1.0, 0.8], "range_without_RPBE": [1.2, 1.0, 0.8]}}, "from_the_gas": {"about": "Of an ideal gas that is trapped at every collision, and then either leaves or takes this step, on 15 sites a nm².", "collisions_per_site_and_s_at_10_Pa": [6500.0, 5900.0, 5400.0], "log10_chance_per_collision": {"rev-vdW-DF2": [-11.1, -9.7, -8.7], "r²SCAN+rVV10": [-8.0, -7.1, -6.5], "optB88-vdW": [-11.6, -10.1, -9.0], "RPBE": [-23.2, -19.7, -17.2], "range": [15.2, 12.6, 10.7], "range_without_RPBE": [3.6, 3.0, 2.5]}}}, "in_rev-vdW-DF2": {"apart": {"CH3CH2I*": "I to 2 Cu", "CH3CHI*": "C to 1 Cu; I to 2 Cu", "H*": "H to 3 Cu"}, "along_the_path": {"before": {"eV_against_the_top_on_the_structures_mesh": -1.49, "parting_C5–H7_Å": 1.1, "bonded": "I to 2 Cu"}, "top": {"eV_against_the_top_on_the_structures_mesh": 0.0, "parting_C5–H7_Å": 1.63, "bonded": "C to 1 Cu; H to 1 Cu; I to 2 Cu"}, "after": {"eV_against_the_top_on_the_structures_mesh": -0.5, "parting_C5–H7_Å": 2.62, "bonded": "C to 1 Cu; H to 3 Cu; I to 2 Cu"}}, "at_the_top": {"bonds_to_the_slab_Å": {"C5–Cu(s)": [2.18], "H7–Cu(s)": [1.63], "I8–Cu(s)": [2.75, 2.82]}, "own_bonds_Å": {"C1–H2": 1.1, "C1–H3": 1.1, "C1–H4": 1.1, "C1–C5": 1.51, "C5–H6": 1.1, "C5–I8": 2.25}, "bader_charge_e": -0.17, "bader_charges_e": {"C1": 0.03, "H2": 0.03, "H3": 0.02, "H4": 0.01, "C5": -0.27, "H6": 0.05, "H7": -0.07, "I8": 0.06}, "work_function_eV": {"clean": 5.02, "with_it": 4.15}, "d_band_centre_of_the_bonded_atoms_when_clean_eV": -2.44, "largest_move_of_a_slab_atom_Å": 0.16, "wavenumbers_cm-1": "917i 28 47 73 78 168 230 242 313 412 507 916 971 999 1026 1198 1340 1377 1404 1421 2905 2961 2975 2996", "structure_Å": "C1 0.00 0.00 3.04; H2 -0.83 0.71 2.87; H3 -0.34 -0.98 2.67; H4 0.17 -0.07 4.13; C5 1.21 0.51 2.31; H6 1.66 1.38 2.81; H7 1.02 1.58 1.09; I8 2.96 -0.89 2.47; Cu(s) 1.06 0.25 0.15; Cu(s) 2.37 -1.99 0.03; Cu(s) 3.70 0.25 0.00"}}, "notes": ["In RPBE the reactant lies above the free molecule at this structure, so that method's rates here mean little.", "No barrier was sought between the gas and its adsorbed state."], "run_times": ["a search for a fragment's poses with the learned potential PET-MAD (72 atoms): 338 s on 16 vCPUs (Intel Xeon).", "a search for a step's saddles with the learned potential PET-MAD (72 atoms): 1,455 s on 16 vCPUs (AMD EPYC).", "rev-vdW-DF2 search for a saddle and its ends in our DFT code, with the learned potential PET-MAD choosing the steps, 2 runs (72 atoms): 366 to 755 s each on 16 vCPUs (AMD EPYC).", "rev-vdW-DF2 relaxation of a slab in our DFT code (64 atoms): 33 s on 16 vCPUs (AMD EPYC).", "rev-vdW-DF2 single point on a slab in our DFT code, with a search for lower electronic states, 3 runs (64 to 72 atoms): 61 to 419 s each on 16 vCPUs (AMD EPYC, Intel Xeon).", "r²SCAN+rVV10 single point on a slab in our DFT code, with a search for lower electronic states, 2 runs (64 to 72 atoms): 156 to 258 s each on 16 vCPUs (AMD EPYC).", "optB88-vdW single point on a slab in our DFT code, with a search for lower electronic states, 2 runs (64 to 72 atoms): 51 to 56 s each on 16 vCPUs (AMD EPYC).", "RPBE single point on a slab in our DFT code, with a search for lower electronic states, 2 runs (64 to 72 atoms): 42 to 64 s each on 16 vCPUs (AMD EPYC).", "searches for saddles and their ends with a learned potential, and not DFT (72 atoms): 8 s on one shared H100.", "rev-vdW-DF2 force constants of an adsorbate by finite differences in our DFT code, 2 runs (72 atoms): 298 to 497 s each on 16 vCPUs (AMD EPYC, Intel Xeon)."]}